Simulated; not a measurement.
{"formula": "KPbAsCl6", "space_group": "P312", "property": "band gap", "method": {"name": "HSE06, without phonons or spin–orbit coupling, but for the values that name the coupling", "program": "dft", "known_error": "In our tests on ten halides of Tl or Pb, HSE06 without spin–orbit coupling missed the measured gap by 0.3 eV on average, either way."}, "notes": ["The change that spin–orbit coupling makes to the gap is from HSE06 made self-consistent with it.", "In our tests on five halides of Tl or Pb, HSE06's gap with the coupling was 0.4 to 1.0 eV narrower than the measured one."], "structure": {"cell": {"a": 7.035, "c": 6.404}, "sites": [["K", "1a", 0, 0, 0], ["Pb", "1d", "1/3", "2/3", 0.5], ["As", "1f", "2/3", "1/3", 0.5], ["Cl", "6l", 0.3843, 0.0405, 0.7318]], "relaxed_in": "r²SCAN+rVV10", "starting_structure": "a calculated one from the Alexandria database"}, "values": {"band_gap_eV": 3.9, "gap_type": "direct", "valence_top_at": "A", "conduction_bottom_at": "A", "least_direct_gap_eV": 3.9, "band_gap_with_spin_orbit_eV": 3.67, "least_direct_gap_with_spin_orbit_eV": 3.67}, "ground_state": {"method": "r²SCAN+rVV10", "program": "dft", "energy_above_hull_meV_per_atom": 86, "band_gap_eV": 3.3, "band_gap_with_spin_orbit_eV": 3.09, "magnetic_order": "none"}, "run_times": {"this_property": ["HSE06 single point with band energies, 2 runs (9 atoms, 3×3×3 k-mesh): 7 s (bands at 1 k-point) and 16 s (bands at 5 k-points) on 16 vCPUs.", "HSE06+SOC single point with band energies (9 atoms, 3×3×3 k-mesh, bands at 1 k-point): 54 s on 16 vCPUs (Intel Xeon).", "Together these used 21 vCPU-minutes."]}}